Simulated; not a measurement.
{"formula": "TaPdZn2", "space_group": "P4/mmm", "property": "Bader charges", "method": {"name": "r²SCAN, with Bader's analysis of the density", "program": "our DFT code", "known_error": "In our tests on over 100 crystals, our DFT code's and VASP's mean charges of an element differed by 0.01 e in the median, and by about 0.3 e at most, in perchlorates, where our DFT code's match a calculation with all the electrons."}, "notes": ["A Bader charge is not an oxidation state: in a salt it's usually smaller, and in an alloy it also counts how the atoms share the space.", "Our own script averages the atoms' charges, and gives any maximum of the density on a bond between two like atoms of a non-metal or metalloid to those atoms.", "Electrons between the atoms, as in an electride, count as an atom's unless the density has a maximum there.", "The values leave out spin–orbit coupling."], "structure": {"cell": {"a": 2.898, "c": 7.073}, "sites": [["Ta", "1a", 0, 0, 0], ["Pd", "1b", 0, 0, 0.5], ["Zn", "2h", 0.5, 0.5, 0.2691]], "relaxed_in": "r²SCAN", "starting_structure": "a calculated one from the Alexandria database"}, "values": {"mean_charges_e": {"Ta": 0.55, "Pd": -0.51, "Zn": -0.02}, "mean_basin_volumes_Å3": {"Ta": 16.9, "Pd": 16.6, "Zn": 12.9}}, "ground_state": {"method": "r²SCAN", "program": "our DFT code", "energy_above_hull_meV_per_atom": 112, "magnetic_order": "none"}, "run_times": {"this_property": ["Our DFT code, r²SCAN single point with Bader charges (4 atoms, 3,468 k-points): 37 s on 4 vCPUs (Intel Xeon)."]}}